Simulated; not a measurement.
{"formula": "Y(NH3)(BH4)3", "space_group": "Cmc2_1", "property": "refractive index and optical absorption", "method": {"name": "r²SCAN+rVV10 by independent particles, moved to HSE06's gap, without excitons, local fields, phonons or spin–orbit coupling", "program": "dft", "known_error": "In our tests on 54 crystals with direct gaps over 1.2 eV, it missed the refractive index measured below the gap by 3% on average, while Abbe numbers were about a quarter too high, and absorption near the edge was often only half the measured."}, "notes": ["Local fields would lower the index and the absorption most for light polarised perpendicular to its layers. In our tests on four layered semiconductors, that index less the one within the layers was 0.2 to 0.6 too high, so a large birefringence may be half the real one, and a small one many times too small or of the wrong sign.", "The remaining notes are on the crystal's structure and ground state.", "The gap in r²SCAN+rVV10 is typically 20 to 30% too narrow, by our tests."], "structure": {"cell": {"a": 7.768, "b": 7.661, "c": 11.564}, "sites": [["N", "4a", 0, 0.2343, -0.0099], ["H", "4a", 0, 0.0854, 0.3421], ["H", "4a", 0, 0.1031, 0.9744], ["H", "4a", 0, 0.1653, 0.5079], ["H", "8b", 0.1052, 0.283, 0.9486], ["H", "8b", 0.1272, 0.2993, 0.3842], ["H", "8b", 0.1276, 0.0266, 0.1714], ["H", "8b", 0.1488, 0.4858, 0.5927], ["H", "8b", 0.1642, 0.4769, 0.7688], ["H", "8b", 0.2065, 0.2673, 0.674], ["Y", "4a", 0, 0.2939, 0.1988], ["B", "4a", 0, 0.21, 0.4087], ["B", "8b", 0.2231, 0.4259, 0.6766]], "relaxed_in": "r²SCAN+rVV10", "starting_structure": "a calculated one from the Materials Project"}, "values": {"refractive_index_at_long_wavelengths": 1.66, "electronic_permittivity": 2.76, "refractive_index_at_589_nm": 1.69, "refractive_index_at_589_nm_by_polarisation": {"along a": 1.69, "along b": 1.7, "along c": 1.67}, "birefringence_at_long_wavelengths": 0.026, "birefringence_at_589_nm": 0.029, "abbe_number": 40, "onset_of_direct_absorption_at_1_per_μm_eV": 6.21, "onset_above_band_gap_eV": 0.27, "onset_of_direct_absorption_at_10_per_μm_eV": 6.73, "direct_absorption_at_589_nm_per_μm": 0, "efficiency_of_an_ideal_solar_cell_0.5_μm_thick_by_direct_absorption_percent": 0.0}, "ground_state": {"method": "r²SCAN+rVV10", "program": "dft", "energy_above_hull_meV_per_atom": 8, "magnetic_order": "none"}, "notes_on_the_results": {"notes": ["Every transition is moved up by 0.88 eV, which makes the least direct gap 6.19 eV, as in HSE06. The band gap in HSE06 is 5.94 eV, and without phonons nothing is absorbed between the two.", "The transition across r²SCAN+rVV10's least direct gap, at Γ, is allowed: its Kane energy 2|p|²/m is 1.24 eV, as a mean over polarisations (3.7 along a, 0.00 along b and 0.00 along c). Another strong transition lies only 0.15 eV higher, and isn't counted.", "Some polarisation reaches 1 per μm at 6.19 eV, and at 6.60 eV all of them do, a spread of 0.41 eV. By axis, it is first reached at 6.19 eV along a, 6.35 eV along b and 6.60 eV along c.", "Up to 13 eV, the mean ε₂, smoothed, has peaks of 4.4 at 7.4 eV, 3.3 at 8.6 eV and 3.1 at 9.8 eV.", "The onsets share the error of HSE06's gap. In our tests on crystals other than halides to which it gave 4 to 6 eV, HSE06 missed 14 measured band gaps by 0.4 eV on average, nearly always too narrow, and 28 edges of absorption by as much, either way."]}, "run_times": {"this_property": ["HSE06 single point with band energies (40 atoms, 16 k-points, bands at 3 k-points): 18 s on 16 vCPUs (AMD EPYC).", "r²SCAN+rVV10 single point with independent-particle optics, 2 runs (40 atoms, 48 k-points): 13 s (1 k-point for the optics, 72 empty bands) and 98 s (100 empty bands) on 16 vCPUs (AMD EPYC).", "Together these used 34 vCPU-minutes."]}}